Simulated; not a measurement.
{"formula": "Li3RhNp2Se6", "space_group": "C2/m", "property": "effective masses", "method": {"name": "r²SCAN without spin–orbit coupling or phonons, as the bare bands' conductivity masses, averaged over each edge's carriers at 300 K", "program": "The DFT code and BoltzTraP2 26.3.1", "known_error": "We have no test on magnets or on f bands, whose masses depend strongly on the functional."}, "notes": ["A carrier's mass is the harmonic mean over directions.", "The distance to the next band is the least at one k-point, among the states within 0.1 eV of the edge.", "A density-of-states mass is that of one band with both spins which would hold as many carriers.", "The moments are held in their order, which a real crystal may have lost at 300 K. Another order, even of nearly the same energy, can halve or double a heavy mass.", "In reality an actinide's 5f bands are much changed by spin–orbit coupling and by correlation, which are left out, so the figures for any edge that is made of them are only a rough guide.", "Coordinates of k are in the reciprocal axes of the conventional cell.", "The remaining notes are on the crystal's structure and ground state.", "A partly filled 5f shell has several states in r²SCAN, and a calculation can end in one that is up to 0.1 eV per atom above the lowest, with another gap and another ranking of the magnetic orders.", "The ground state's moments on neptunium are the spins alone, without the orbital moments that spin–orbit coupling brings. The real moments on neptunium, and their order, may be quite different, or they may vanish.", "r²SCAN puts the filled 5f levels of neptunium too high and the empty ones too low, so the real gap may be much wider than r²SCAN's.", "The ground state's two gaps alone don't show whether spin–orbit coupling has inverted the bands.", "With spin–orbit coupling a gap in r²SCAN is usually too narrow, unless the bands are inverted, so it needn't be nearer the real one than the gap without.", "r²SCAN can choose the wrong magnetic order, or give one to a crystal that really has none."], "caution": "Some of these results are doubtful; see the notes after them.", "values": {"electron_mass_mₑ": 0.77, "electron_masses_by_direction_mₑ": {"at 2° from [101]": 0.66, "at 3° from [10−1]": 0.73, "along b": 1.0}, "electron_density_of_states_mass_mₑ": 0.88, "effective_density_of_conduction_states_at_300_K_per_cm3": 2.1e+19, "conduction_bottom_at": "near k = (0.33, 0, −0.25)", "distance_to_the_next_conduction_band_of_its_spin_eV": 0.25, "distance_to_the_conduction_bottom_of_the_other_spin_eV": 0.16, "hole_mass_mₑ": 2.0, "hole_masses_by_direction_mₑ": {"at 17° from the normal to the bc plane": 1.4, "along b": 1.8, "at 17° from c": 5.7}, "hole_density_of_states_mass_mₑ": 2.2, "effective_density_of_valence_states_at_300_K_per_cm3": 8e+19, "valence_top_at": "Γ", "distance_to_the_next_valence_band_of_its_spin_eV": 0.15, "distance_to_the_valence_top_of_the_other_spin_eV": 1.07}, "structure": {"cell": {"a": 6.987, "b": 11.852, "c": 6.87, "beta": 108.67}, "sites": [["Li", "2a", 0, 0, 0], ["Li", "4g", 0, 0.3563, 0], ["Rh", "2d", 0, 0.5, 0.5], ["Np", "4h", 0, 0.1739, 0.5], ["Se", "4i", 0.2769, 0, 0.7336], ["Se", "8j", 0.2325, 0.3529, 0.7503]], "relaxed_in": "r²SCAN", "starting_structure": "a calculated one from the Alexandria database"}, "ground_state": {"method": "r²SCAN", "program": "dft", "energy_above_hull_meV_per_atom": 73, "magnetic_order": "ferromagnetic", "kind_of_order_is_decided_in_this_method": false}, "notes_on_the_results": {"notes": ["Spin–orbit coupling, which is left out, takes much of r²SCAN's gap, so the real masses may be far from these, and even several times lighter.", "The gap of these bands, 0.24 eV, is well under HSE06's, 0.99, but HSE06 can overstate the gaps of such compounds, so either may be the nearer.", "The real crystal may be a metal, without these band edges.", "The remaining notes are on the crystal's structure and ground state.", "The magnetic order is undecided, since the lowest states are too close to rank with confidence.", "The gap depends on the order: in r²SCAN and on the same k-points, another state, with opposed spins and no net moment, has a gap that is 0.09 eV wider."]}, "run_times": {"this_property": ["r²SCAN single point with band energies, 6 runs (12 atoms, 192 k-points, spin-polarised): from 10 min (bands at 257 k-points) to 18 min (bands at 320 k-points) on 16 vCPUs (Intel Xeon), summing to 81 min.", "BoltzTraP2, band interpolation and Boltzmann transport (12 atoms, 8 bands, 664 irreducible k-points): 29 s on 4 vCPUs (AMD EPYC).", "Together these used 22 vCPU-hours."]}}